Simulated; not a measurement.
{"formula": "Hf6MnBi2", "space_group": "P-62m", "property": "orbital make-up of the electronic states", "method": {"name": "r²SCAN, with Löwdin's projections of the states", "program": "our DFT code", "known_error": "In our tests on 61 crystals, our DFT code and VASP agreed within 0.05 eV on a centre and 1 point on a share nine times in ten, but another choice of orbitals often changes a share by 10 to 60% of itself, and typically moves a centre by 0.1 eV, or by 0.3 for an early metal's d and 0.7 for a metal's p."}, "notes": ["Our DFT code projects the states on free atoms' orbitals, made orthogonal by Löwdin's method, and our own script averages over energy, so counts and shares are approximate.", "A shell's centre is the mean energy of the middle 80% of its filled states, over all its element's atoms, and its marks are the means around their 10% and 90% points. Its count includes its share of the bonds, so a formally empty shell has one too.", "Energies are from the Fermi level, and states are counted down to −12 eV, or −17 for Hf 5d, Bi 6s and Bi 6p. A shell may have gaps between its marks, so its centre is a mean and needn't be a level. Weight in a distant band can pull a mark far out, and the centre too.", "Densities of states are of both spins, and are converged to about 5%, except beside narrow peaks and in dips. Those at the Fermi level are averaged over about 0.1 eV, so beside a steep edge they take in its tail.", "The rest of the states lies in shells that aren't named, such as most elements' outer s, or in no orbital, as between the atoms. Most metals' empty p shells aren't projected on, so their neighbours' counts and shares take in part of that weight.", "These states are calculated without spin–orbit coupling, which would split Bi 6p and Hf 5d.", "The remaining notes are on the crystal's structure and ground state.", "r²SCAN can give a metal moments that are too large, or that the real one lacks, and can choose the wrong order."], "values": {"filled_shells": {"Hf 5d": {"electrons_per_atom": 3.1, "centre_eV": -1.93, "lower_mark_eV": -4.9, "upper_mark_eV": -0.4}, "Mn 3d": {"electrons_per_atom": 5.7, "centre_eV": -2.52, "lower_mark_eV": -3.4, "upper_mark_eV": -0.8}, "Bi 6s": {"electrons_per_atom": 1.5, "centre_eV": -12.13, "lower_mark_eV": -12.8, "upper_mark_eV": -9.4}, "Bi 6p": {"electrons_per_atom": 3.6, "centre_eV": -3.88, "lower_mark_eV": -5.8, "upper_mark_eV": -1.6}}, "states_at_the_fermi_level_per_eV_per_atom": 0.39, "mean_states_per_eV_per_atom_in_ranges_from_the_fermi_level": {"−1.5 to 0 eV": 0.82, "−0.3 to 0 eV": 0.58, "0 to 0.3 eV": 0.61, "0 to 1.5 eV": 0.77}, "shares_at_the_fermi_level_percent": {"Hf 5d": 79, "Mn 3d": 12, "Bi 6p": 2, "the rest": 6}, "states_at_the_fermi_level_per_eV_per_atom_of_its_element": {"Hf 5d": 0.46, "Mn 3d": 0.42, "Bi 6s": 0.003, "Bi 6p": 0.04}}, "structure": {"cell": {"a": 7.775, "c": 3.743}, "sites": [["Hf", "3f", 0.3856, 0, 0], ["Hf", "3g", 0.7629, 0, 0.5], ["Mn", "1a", 0, 0, 0], ["Bi", "2d", "1/3", "2/3", 0.5]], "relaxed_in": "r²SCAN", "starting_structure": "a calculated one from the Open Quantum Materials Database"}, "ground_state": {"method": "r²SCAN", "program": "our DFT code", "energy_above_hull_meV_per_atom": 36, "magnetic_order": "antiferromagnetic"}, "notes_on_the_results": {"notes": ["Within 1.5 eV of the Fermi level the density of states, per eV and atom and averaged over about 0.1 eV, is highest (1.18) at −1.10 eV. It stays above half of that from −2.33 to −0.18 eV, which reaches beyond those 1.5 eV. Within 1.5 eV of the Fermi level it is lowest (0.39) at the Fermi level."]}, "run_times": {"this_property": ["Our DFT code, r²SCAN single point with density of states (18 atoms, 150 k-points, 810-point k-mesh for the density of states, spin-polarised): 5.6 min on 16 vCPUs (AMD EPYC)."]}}